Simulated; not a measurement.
{"formula": "Sr2Mg12Zn7", "space_group": "P-6", "property": "vacancy", "of": {"defect": "Mg vacancy", "site": ["Mg", "3j", 0.3885, 0.2112, 0], "ends_as": "Zn on Mg's site beside a vacancy of Zn", "charge": 0}, "method": {"name": "r²SCAN supercell, relaxed in a fixed cell", "program": "dft", "known_error": "In 25 pure metals the vacancy's energy was 0.3 eV from the measured one on average and up to 1.1 eV off; no alloy or metallic compound was checked, and of magnetic compounds only two oxides, whose O vacancies were 0.3 and 0.9 eV too high."}, "notes": ["It is in a supercell of 63 atoms that repeats every 11.2 Å.", "Its cell was run without spin, so no moment was looked for.", "In the compound the chemical potential of Mg is at most its element's, and wherever it is lower, the vacancy costs less by as much.", "An element's sites are numbered in the order in which the structure lists them."], "structure": {"cell": {"a": 11.196, "c": 4.252}, "sites": [["Sr", "1a", 0, 0, 0], ["Sr", "1d", "1/3", "2/3", 0.5], ["Mg", "3j", 0.0987, 0.3828, 0], ["Mg", "3j", 0.3885, 0.2112, 0], ["Mg", "3k", 0.0486, 0.7617, 0.5], ["Mg", "3k", 0.5434, 0.115, 0.5], ["Zn", "1e", "2/3", "1/3", 0], ["Zn", "3j", 0.0746, 0.6138, 0], ["Zn", "3k", 0.2491, 0.0399, 0.5]], "relaxed_in": "r²SCAN", "starting_structure": "a calculated one from the Alexandria database"}, "values": {"formation_energy_with_its_atom_put_in_its_element_eV": 0.44, "the_same_with_no_atom_moved_eV": 1.15, "element_as": "hcp Mg (space group P6_3/mmc)", "change_of_net_moment_muB": null}, "ground_state": {"method": "r²SCAN", "program": "dft", "energy_above_hull_meV_per_atom": 23, "magnetic_order": "none"}, "notes_on_the_results": {"notes": ["Of the sites that DFT relaxed, the cheapest is Mg2. The energy with no atom moved is rough, since it adds the gain by relaxing as found on the relaxation's coarser k-points.", "Relaxing moves the nearest atoms: 4 Zn by 0.09 to 2.53 Å inwards; 3 Mg by 0.04 Å inwards on average. One Zn atom moves into the empty site and leaves its own, so the defect is an antisite beside a vacancy of Zn. The distances that shorten by 0.4 Å or more, to under 3.6 Å, are 2 Zn–Zn from 4.67 to 2.62 Å, 1 Zn–Zn from 4.05 to 2.62 Å, 2 Mg–Zn from 5.03 to 2.96 Å and 1 Mg–Zn from 4.58 to 2.98 Å.", "The final run's finer k-points lowered the vacancy's energy by 0.11 eV, which is included. A learned potential (PET-OMat) gave DFT its first guesses, and found no other low minimum by pushing the atoms around this vacancy. From the undistorted crystal, DFT reached the same energy. Also relaxed: Mg3 from a pushed guess, 0.13 eV higher (its largest move is Zn's 3.00 Å and its shortest new contact is Zn–Zn at 2.62 Å); Mg1 from a pushed guess, 0.28 eV higher (its largest move is Zn's 3.13 Å and its shortest new contact is Zn–Zn at 2.58 Å); Mg1 from its first guess, 0.70 eV higher (its largest move is Zn's 0.25 Å); Mg3 from its first guess, 0.73 eV higher; Mg4, 0.99 eV higher. Part of that comparison is only on the relaxation's coarser k-points."]}, "run_times": {"this_property": ["The learned potential PET-OMat, relaxations of a supercell with a vacancy (62 atoms, 4 defect positions): 86 s on 16 vCPUs (AMD EPYC).", "r²SCAN relaxation in a fixed cell, 8 runs (3×3×3 k-mesh): from 55 s (62 atoms, 4 steps) to 2.0 min (62 atoms, 10 steps) on 16 vCPUs (AMD EPYC), summing to 9.9 min.", "r²SCAN single point, 7 runs: from 21 s (21 atoms, 405 k-points) to 3.0 min (62 atoms, 135 k-points) on 16 vCPUs (AMD EPYC), summing to 9.2 min.", "r²SCAN single point (21 atoms, 81 k-points): 28 s on 4 vCPUs (AMD EPYC).", "Together these used 5.5 vCPU-hours.", "Its runs, timed or not, include those on the perfect crystal, but not any shared ones behind its element's energy."]}}